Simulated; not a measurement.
{"formula": "MgVO3", "space_group": "P-1", "property": "refractive index and optical absorption", "method": {"name": "r²SCAN+U by independent particles, moved to HSE06's gap, without excitons, local fields, phonons or spin–orbit coupling", "program": "dft", "known_error": "We have no test on magnets, and in our tests on 54 other crystals with direct gaps over 1.2 eV, it missed the refractive index measured below the gap by 3% on average."}, "notes": ["Those differ slightly, which adds to the error of any difference between the runs, and can by itself fail a check.", "The onsets share the error of HSE06's gap. In our tests on seven magnetic oxides of Ti or V, HSE06's gap was 0.9 to 2.2 eV wider than the measured one.", "The remaining notes are on the crystal's structure and ground state.", "r²SCAN+U can choose the wrong magnetic order, or give one to a crystal that really has none.", "A U can give moments to a compound with one d electron that really has none, as it does the metal SrVO₃, and VO₂, whose ions really pair.", "With a U, an order of the d orbitals can distort a crystal far more than it really does."], "caution": "Some of these results are doubtful; see the notes after them.", "values": {"refractive_index_at_long_wavelengths": 2.12, "electronic_permittivity": 4.49, "refractive_index_at_589_nm": 2.19, "refractive_index_at_589_nm_by_polarisation": {"at 52° from c": 2.05, "at 25° from b": 2.15, "at 23° from a": 2.38}, "birefringence_at_long_wavelengths": 0.285, "birefringence_at_589_nm": 0.332, "abbe_number": 16, "onset_of_direct_absorption_at_1_per_μm_eV": 3.04, "onset_above_band_gap_eV": 0.04, "onset_of_direct_absorption_at_10_per_μm_eV": 3.26, "direct_absorption_at_589_nm_per_μm": 0, "efficiency_of_an_ideal_solar_cell_0.5_μm_thick_by_direct_absorption_percent": 3.9}, "structure": {"cell": {"a": 4.935, "b": 5.025, "c": 5.398, "alpha": 62.42, "beta": 64.27, "gamma": 61.15}, "sites": [["Mg", "2i", 0.1499, 0.1411, 0.0675], ["V", "2i", 0.3564, 0.3368, 0.4483], ["O", "2i", 0.0753, 0.4438, 0.2646], ["O", "2i", 0.2704, 0.9363, 0.7396], ["O", "2i", 0.4661, 0.7229, 0.2617]], "relaxed_in": "r²SCAN+U (U = 1 eV on V)", "starting_structure": "a calculated one from the Alexandria database"}, "ground_state": {"method": "r²SCAN+U", "program": "dft", "energy_above_hull_meV_per_atom": 21, "magnetic_order": "antiferromagnetic"}, "notes_on_the_results": {"notes": ["Every transition is moved up by 1.62 eV, which makes the least direct gap 3.04 eV, as in HSE06. The band gap in HSE06 is 3.00 eV, and without phonons nothing is absorbed between the two.", "The transition across r²SCAN+U's least direct gap is weak: its Kane energy 2|p|²/m is 0.04 eV, as a mean over polarisations. No transition at that point up to 3.0 eV higher has a mean Kane energy of 1 eV.", "Some polarisation reaches 1 per μm at 3.04 eV, and at 3.12 eV all of them do, a spread of 0.08 eV. The first polarisation lies at 16° from c and the last at 33° from b, 76° apart.", "Up to 10 eV, the mean ε₂, smoothed by 0.1 eV, has peaks of 1.4 at 3.4 eV, 5.0 at 6.2 eV and 8.0 at 8.6 eV.", "The mean indices, the absorption, its onsets and the efficiency are from n and k averaged over the three principal polarisations, whose permittivities are the eigenvalues of the complex tensor. The electronic permittivity is the mean of those eigenvalues in the static limit, and so needn't be the mean index squared.", "Sunlight (AM1.5G) offers 1.9 mA/cm² above the band gap of 3.00 eV, of which a film 500 nm thick on a mirror, with no reflection at its front, absorbs 1.6. With only the radiative loss of a perfect absorber with that gap, a film's efficiency would be 3.9%. That is as uncertain as the absorption near the edge.", "The shift exceeds the gap that it corrects, so the strength of the absorption near the edge is uncertain. Where that absorption is strong, the index is uncertain too, even at long wavelengths. In a magnet one shift for all transitions is crude, and those within an ion's own shell, which colour many such crystals, are missing.", "The remaining notes are on the crystal's structure and ground state.", "The crystal's relaxation began in space group R-3 with 10 atoms in the primitive cell, and didn't keep that symmetry.", "The crystal lies 21 meV per atom above another structure of this formula, one from the Materials Project in space group Cmcm.", "Against the structure on which the magnetic orders were first compared, the lowest one's relaxation strains the crystal by up to 2.4% and shifts atoms by up to 0.08 Å."]}, "run_times": {"this_property": ["HSE06 single point with band energies (20 atoms, 40 k-points, bands at 7 k-points, spin-polarised): 1.9 min on 16 vCPUs (Intel Xeon).", "PBEsol+U single point (20 atoms, 18 k-points, spin-polarised): 11 s on 4 vCPUs (Intel Xeon).", "PBEsol+U single point (20 atoms, 18 k-points, spin-polarised): 7 s on 16 vCPUs (Intel Xeon).", "PBEsol+U search for the lowest filling of the orbitals (20 atoms, 18 k-points, spin-polarised, light settings): 58 s on 4 vCPUs (Intel Xeon).", "HSE06 single point with band energies (20 atoms, 40 k-points, bands at 7 k-points, spin-polarised): 7.9 min on 16 vCPUs (Intel Xeon).", "r²SCAN+U single point with independent-particle optics, 2 runs (20 atoms, 224 k-points, spin-polarised): 43 s (1 k-point for the optics, 45 empty bands) and 36 min (69 empty bands, k·p interpolation between the k-points) on 16 vCPUs (Intel Xeon).", "Together these used 12 vCPU-hours."]}}